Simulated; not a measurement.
{"formula": "K2SeI6", "space_group": "I4/m", "property": "effective masses", "method": {"name": "r²SCAN+rVV10 without spin–orbit coupling or phonons, as the bare bands' conductivity masses, averaged over each edge's carriers at 300 K", "program": "The DFT code and BoltzTraP2 26.3.1", "known_error": "In our tests against HSE06 with spin–orbit coupling, r²SCAN's mean masses were 8% off for the electrons of 12 semiconductors and 13% off for the holes of nine, which were mostly too light."}, "notes": ["A carrier's mass is the harmonic mean over directions.", "The distance to the next band is the least at one k-point, among the states within 0.1 eV of the edge.", "Spin–orbit coupling on its heavy atoms can change the masses markedly.", "Values are capped at 50 mₑ. A heavier mass is only rough, and the interpolation's noise can make it far too light.", "Coordinates of k are in the reciprocal axes of the conventional cell.", "The remaining notes are on the crystal's structure and ground state.", "The gap of a halide in r²SCAN+rVV10 is typically 25 to 35% too narrow, by our tests.", "With spin–orbit coupling a gap in r²SCAN+rVV10 is usually too narrow, so it needn't be nearer the real one than the gap without."], "caution": "Some of these results are doubtful; see the notes after them.", "structure": {"cell": {"a": 7.635, "c": 11.921}, "sites": [["K", "4d", 0, 0.5, 0.25], ["Se", "2a", 0, 0, 0], ["I", "4e", 0, 0, 0.2366], ["I", "8h", 0.1993, 0.3117, 0]], "relaxed_in": "r²SCAN+rVV10", "starting_structure": "a calculated one, made by putting other elements into a structure from the Materials Project or the Crystallography Open Database and relaxing it with the learned potential PET-OMat"}, "values": {"electron_mass_mₑ": 0.62, "electron_masses_by_direction_mₑ": {"in the ab plane": 0.71, "along c": 0.49}, "electron_density_of_states_mass_mₑ": 1.6, "effective_density_of_conduction_states_at_300_K_per_cm3": 5e+19, "conduction_bottom_at": "zone-boundary point k = (0.5, 0, 0.5)", "distance_to_the_next_conduction_band_eV": 0.7, "hole_mass_mₑ": 1.1, "hole_masses_by_direction_mₑ": {"in the ab plane": 0.71, "along c": "over 50"}, "hole_density_of_states_mass_mₑ": 7.7, "effective_density_of_valence_states_at_300_K_per_cm3": 5.3e+20, "valence_top_at": "near k = (0.11, 0.17, 0.08)", "distance_to_the_next_valence_band_eV": 0.0}, "ground_state": {"method": "r²SCAN+rVV10", "program": "dft", "energy_above_hull_meV_per_atom": 25, "magnetic_order": "none"}, "notes_on_the_results": {"notes": ["Holes, whose edge lies at a point near k = (0.11, 0.17, 0.08): 0.71 mₑ in the ab plane and over 63 along c, with a harmonic mean of 1.05. Their density-of-states mass, with all bands and valleys, is 7.67 mₑ. At the edge's own wavevector, the next band lies 0.10 eV lower. Among the states within 0.1 eV of the edge, that vertical distance falls to zero.", "HSE06 puts the valence top at zone-boundary point k = (0.5, 0.5, 0.5), so the holes' masses may differ from these."]}, "run_times": {"this_property": ["r²SCAN+rVV10 single point with band energies, 2 runs (9 atoms, 3×3×3 k-mesh): 7 s (bands at 1 k-point) and 13 s (bands at 26 k-points) on 4 vCPUs (Intel Xeon).", "r²SCAN+rVV10 single point with band energies, 5 runs (9 atoms, 3×3×3 k-mesh): from 10 s (bands at 258 k-points) to 29 s (bands at 320 k-points) on 16 vCPUs (Intel Xeon), summing to 90 s.", "BoltzTraP2, band interpolation and Boltzmann transport (9 atoms, 8 bands, 693 irreducible k-points): 12 s on 4 vCPUs (AMD EPYC).", "Together these used 26 vCPU-minutes."]}}